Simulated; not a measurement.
{"material": "amorphous Hf₀.₉Sc₀.₁O₁.₉₅ on 4H-SiC", "family": "amorphous insulators on GaN and silicon carbide", "design": {"channel": "4H-SiC", "host": "Hf", "guest": "Sc", "share": 0.1, "nitrogen": 0}, "what": "one cell of amorphous Hf₀.₉Sc₀.₁O₁.₉₅", "formula": "Hf32Sc4O70", "method": "Quenched from the melt with the learned potential PET-MAD, which also gave the vibrations, and relaxed with its cell in r²SCAN (our DFT code). The gap with vibrations is from one snapshot, so its difference from the gap at rest is noisy. A gap is at Γ. It passes over one filled level for every 20 anions, and up to as many empty ones that are spread over fewer than ten atoms. The optical permittivity is from r²SCAN in VASP.", "check_against_measurements": {"summary": "Barriers for holes were compared with 18 photoemission values from three groups, mostly of simple oxides on GaN. A change of insulator within one group's values was 0.63 eV off, against 1.03 eV for predicting no change, but among the metal oxides alone it was hardly better than predicting no change. Barriers for electrons failed the same check (1.6 eV off, no better than no change), and oxynitrides, the interface's own dipole and the other properties are unchecked.", "properties": {"barrier for holes": {"bar": "missed, with an error in a change of 0.63 eV, where 0.5 was allowed and predicting no change gives 1.03", "least_change_taken_as_resolved": "0.65 eV"}}, "failed": {"barrier for electrons": "an error in a change of 1.63 eV, against a bar of 0.50 and 1.60 for predicting no change"}}, "known_limit": "Against 12 measured cases on GaN and SiC, ten of this method's conduction edges were within about 0.8 eV, as often high as low. MgO's was about 3 eV too low, and that of an oxide of Al and Ti 1.5 eV too high. So a change in the barrier for electrons between insulators was no better than predicting none.", "caveats": ["By our own rule, a cell is partly crystallised if its cations' strongest Bragg peak is over half a perfect crystal's. Glassy ones have 0.15 to 0.4 of it, and some lie between.", "The hybrid's gaps of these glasses can miss those of real films by about 2 eV either way. Silica's is 9.9 eV against a measured 8.9 (Afanas'ev and Stesmans, 2000), and MgO's barriers on GaN are 2.3 eV for holes and 0.1 for electrons, against a measured 1.2 and 2.8 (Supardan and colleagues, 2019)."], "quench_ps": 13.8, "partly_crystallised": false, "density_g_cm3": 8.221, "optical_permittivity_zz": 3.975, "gap_ev": {"r2scan": 4.577, "hse06": 5.692, "dielectric_dependent_pbe0": 6.465, "dielectric_dependent_pbe0_with_vibrations": 6.257}, "cations": {"Hf": {"anions_around": 6.281, "median_bond_angstrom": 2.098}, "Sc": {"anions_around": 6.0, "median_bond_angstrom": 2.099}}, "largest_force_left_ev_angstrom": 0.038, "structure_from_learned_potential": {"lattice_angstrom": [[11.216, 0.0, 0.0], [0.0, 11.216, 0.0], [0.0, 0.0, 11.216]], "sites_fractional": [["O", 0.6188, 0.3981, 0.8732], ["Hf", 0.7708, 0.7567, 0.9051], ["Hf", 0.6539, 0.0639, 0.4927], ["Sc", 0.1097, 0.0865, 0.5523], ["Hf", 0.9393, 0.2206, 0.0682], ["Hf", 0.6012, 0.3282, 0.0731], ["O", 0.4295, 0.5111, 0.7024], ["O", 0.2895, 0.7883, 0.8541], ["O", 0.0615, 0.9276, 0.4482], ["O", 0.0502, 0.2781, 0.5023], ["O", 0.9796, 0.4216, 0.775], ["O", 0.5455, 0.1997, 0.1935], ["O", 0.8385, 0.0756, 0.0912], ["Hf", 0.124, 0.8673, 0.8229], ["O", 0.9525, 0.2645, 0.2339], ["Hf", 0.8056, 0.6091, 0.5613], ["Hf", 0.6381, 0.7659, 0.381], ["Hf", 0.8821, 0.0122, 0.7349], ["Hf", 0.5657, 0.5596, 0.8024], ["Hf", 0.337, 0.0827, 0.738], ["O", 0.5212, 0.7336, 0.746], ["O", 0.2234, 0.02, 0.8611], ["O", 0.6731, 0.058, 0.676], ["O", 0.9749, 0.6659, 0.5129], ["O", 0.1728, 0.5596, 0.9206], ["Hf", 0.2728, 0.4326, 0.188], ["Hf", 0.8839, 0.9261, 0.3876], ["O", 0.6955, 0.7657, 0.5581], ["O", 0.7832, 0.3087, 0.7398], ["Sc", 0.2098, 0.1543, 0.9886], ["O", 0.954, 0.7287, 0.1477], ["O", 0.8011, 0.8632, 0.0373], ["O", 0.4803, 0.2101, 0.7186], ["O", 0.0762, 0.0785, 0.091], ["O", 0.4083, 0.7668, 0.0848], ["Hf", 0.6174, 0.8758, 0.6968], ["O", 0.6142, 0.6785, 0.9494], ["Hf", 0.6464, 0.2068, 0.796], ["Hf", 0.4581, 0.8083, 0.9107], ["O", 0.4857, 0.0962, 0.3909], ["O", 0.7772, 0.0919, 0.8606], ["O", 0.4645, 0.7729, 0.3725], ["O", 0.8705, 0.4397, 0.5204], ["Hf", 0.2758, 0.6151, 0.7821], ["Hf", 0.729, 0.5287, 0.2534], ["O", 0.5297, 0.9324, 0.548], ["O", 0.8604, 0.606, 0.9365], ["O", 0.6718, 0.5005, 0.0833], ["O", 0.0365, 0.7725, 0.946], ["Hf", 0.031, 0.6098, 0.0262], ["O", 0.1449, 0.6, 0.1704], ["O", 0.3512, 0.3068, 0.2867], ["O", 0.2089, 0.3402, 0.0513], ["O", 0.1536, 0.418, 0.3307], ["O", 0.5537, 0.9612, 0.1109], ["O", 0.787, 0.3072, 0.01], ["O", 0.9714, 0.9669, 0.2447], ["Hf", 0.975, 0.9114, 0.0671], ["O", 0.6565, 0.2351, 0.4752], ["Hf", 0.3579, 0.3428, 0.6783], ["Hf", 0.5038, 0.5999, 0.0919], ["O", 0.6332, 0.3846, 0.2716], ["O", 0.692, 0.5849, 0.4247], ["O", 0.7995, 0.8419, 0.7483], ["Hf", 0.9343, 0.3198, 0.6389], ["O", 0.1578, 0.8578, 0.1441], ["O", 0.2486, 0.2119, 0.6102], ["O", 0.2975, 0.0888, 0.1383], ["O", 0.9793, 0.9715, 0.8863], ["O", 0.406, 0.3469, 0.5032], ["O", 0.2914, 0.7559, 0.5616], ["Hf", 0.1124, 0.778, 0.5518], ["Hf", 0.2797, 0.7473, 0.2223], ["Hf", 0.134, 0.3795, 0.8819], ["O", 0.9827, 0.1492, 0.6785], ["O", 0.8375, 0.0258, 0.5285], ["O", 0.4536, 0.9568, 0.7846], ["O", 0.6263, 0.6736, 0.2204], ["O", 0.214, 0.4477, 0.7252], ["O", 0.2828, 0.251, 0.8392], ["O", 0.4496, 0.423, 0.0838], ["O", 0.7384, 0.5712, 0.7299], ["O", 0.6307, 0.8923, 0.8885], ["O", 0.0507, 0.2248, 0.9217], ["Hf", 0.4504, 0.0499, 0.216], ["Hf", 0.8277, 0.4338, 0.8854], ["Hf", 0.3718, 0.8864, 0.4802], ["Sc", 0.238, 0.2886, 0.4314], ["O", 0.2685, 0.9907, 0.5975], ["O", 0.9832, 0.4317, 0.0024], ["O", 0.0431, 0.9165, 0.668], ["O", 0.9077, 0.5174, 0.2779], ["O", 0.3136, 0.9239, 0.3054], ["O", 0.8456, 0.7576, 0.3533], ["Hf", 0.1558, 0.0152, 0.2463], ["Hf", 0.5193, 0.2821, 0.3698], ["O", 0.3705, 0.5856, 0.2204], ["O", 0.6969, 0.9424, 0.3578], ["Hf", 0.6906, 0.0203, 0.0113], ["O", 0.1281, 0.7066, 0.72], ["Hf", 0.0036, 0.6667, 0.304], ["Sc", 0.9837, 0.3706, 0.3624], ["O", 0.161, 0.7266, 0.3681], ["O", 0.5879, 0.1733, 0.9635], ["O", 0.4183, 0.6048, 0.9141], ["O", 0.1811, 0.1265, 0.3828]]}, "structure_after_r2scan": {"lattice_angstrom": [[11.028, 0.175, 0.311], [0.175, 11.34, -0.096], [0.311, -0.096, 11.337]], "sites_fractional": [["O", 0.6224, 0.4069, 0.8796], ["Hf", 0.7689, 0.7569, 0.8923], ["Hf", 0.6609, 0.0662, 0.494], ["Sc", 0.1032, 0.0858, 0.5484], ["Hf", 0.9283, 0.2017, 0.0762], ["Hf", 0.606, 0.3269, 0.0756], ["O", 0.4348, 0.5104, 0.7025], ["O", 0.2866, 0.7867, 0.8632], ["O", 0.0719, 0.9194, 0.4376], ["O", 0.0439, 0.2664, 0.4995], ["O", 0.9806, 0.4114, 0.7839], ["O", 0.5714, 0.2002, 0.1978], ["O", 0.8244, 0.0619, 0.0921], ["Hf", 0.1243, 0.8688, 0.8182], ["O", 0.9448, 0.2562, 0.2362], ["Hf", 0.8082, 0.6125, 0.5488], ["Hf", 0.6408, 0.7657, 0.3799], ["Hf", 0.8777, 0.0091, 0.7322], ["Hf", 0.5714, 0.5589, 0.7968], ["Hf", 0.3341, 0.0909, 0.7388], ["O", 0.5206, 0.7348, 0.7513], ["O", 0.2134, 0.0208, 0.8549], ["O", 0.6758, 0.0598, 0.6763], ["O", 0.9833, 0.6629, 0.5125], ["O", 0.1737, 0.5563, 0.9262], ["Hf", 0.2722, 0.4291, 0.1862], ["Hf", 0.8902, 0.9118, 0.3932], ["O", 0.684, 0.7668, 0.5552], ["O", 0.7781, 0.3103, 0.7407], ["Sc", 0.2016, 0.1498, 0.9875], ["O", 0.9546, 0.7301, 0.1569], ["O", 0.7882, 0.8561, 0.0318], ["O", 0.4818, 0.2165, 0.7136], ["O", 0.0666, 0.0585, 0.0829], ["O", 0.4236, 0.7643, 0.0903], ["Hf", 0.6084, 0.8784, 0.6959], ["O", 0.6188, 0.6729, 0.9437], ["Hf", 0.6431, 0.2093, 0.7975], ["Hf", 0.4532, 0.8062, 0.9156], ["O", 0.4824, 0.1021, 0.3947], ["O", 0.7671, 0.0903, 0.8619], ["O", 0.4648, 0.7898, 0.3636], ["O", 0.8729, 0.4395, 0.5267], ["Hf", 0.2806, 0.6111, 0.7924], ["Hf", 0.7335, 0.5295, 0.2507], ["O", 0.5302, 0.9469, 0.5517], ["O", 0.8689, 0.6137, 0.9257], ["O", 0.6888, 0.496, 0.077], ["O", 0.0504, 0.7783, 0.956], ["Hf", 0.0277, 0.6138, 0.0283], ["O", 0.1276, 0.5673, 0.1687], ["O", 0.3587, 0.287, 0.2769], ["O", 0.2108, 0.3391, 0.0527], ["O", 0.1538, 0.406, 0.334], ["O", 0.528, 0.9807, 0.1087], ["O", 0.7888, 0.2965, 0.0088], ["O", 0.9613, 0.964, 0.2461], ["Hf", 0.9574, 0.9053, 0.0693], ["O", 0.6641, 0.2344, 0.4666], ["Hf", 0.359, 0.3461, 0.6679], ["Hf", 0.5108, 0.5968, 0.0881], ["O", 0.6268, 0.3969, 0.269], ["O", 0.6882, 0.585, 0.4215], ["O", 0.7941, 0.8436, 0.7376], ["Hf", 0.9336, 0.3209, 0.6447], ["O", 0.1752, 0.8455, 0.173], ["O", 0.2467, 0.2248, 0.6066], ["O", 0.2793, 0.0967, 0.1359], ["O", 0.9645, 0.9593, 0.8804], ["O", 0.4045, 0.3566, 0.4935], ["O", 0.2999, 0.7917, 0.537], ["Hf", 0.1238, 0.7741, 0.5438], ["Hf", 0.3149, 0.7602, 0.2475], ["Hf", 0.133, 0.3785, 0.8903], ["O", 0.9768, 0.1482, 0.6815], ["O", 0.8444, 0.0248, 0.5254], ["O", 0.4471, 0.9614, 0.7866], ["O", 0.6299, 0.6716, 0.2185], ["O", 0.2174, 0.4485, 0.7352], ["O", 0.2757, 0.2461, 0.8387], ["O", 0.4522, 0.4239, 0.0845], ["O", 0.7415, 0.5823, 0.7202], ["O", 0.6223, 0.8921, 0.8895], ["O", 0.0455, 0.2268, 0.9357], ["Hf", 0.4326, 0.0845, 0.2177], ["Hf", 0.8275, 0.4372, 0.9013], ["Hf", 0.3774, 0.9288, 0.4706], ["Sc", 0.239, 0.28, 0.4278], ["O", 0.2674, 0.0102, 0.5998], ["O", 0.9754, 0.4405, 0.0085], ["O", 0.0455, 0.9136, 0.6616], ["O", 0.9086, 0.5119, 0.2907], ["O", 0.3255, 0.9456, 0.2994], ["O", 0.8475, 0.7444, 0.3649], ["Hf", 0.1491, 0.0075, 0.243], ["Hf", 0.5286, 0.286, 0.3693], ["O", 0.3679, 0.5857, 0.2177], ["O", 0.7043, 0.9379, 0.3637], ["Hf", 0.6754, 0.0192, 0.0097], ["O", 0.1487, 0.7085, 0.7117], ["Hf", 0.0187, 0.6518, 0.3012], ["Sc", 0.9788, 0.3614, 0.3655], ["O", 0.1747, 0.7037, 0.3676], ["O", 0.5762, 0.1813, 0.9644], ["O", 0.4203, 0.6047, 0.9178], ["O", 0.1839, 0.1184, 0.3824]]}, "run_times": ["r²SCAN and HSE06 on the channel's crystal in our DFT code (8 atoms): 8 s on 16 vCPUs (Intel Xeon).", "melt, quench and vibrations of the glass with PET-MAD, 6 runs (106 atoms): 2,211 to 2,326 s each on 4 vCPUs (AMD EPYC).", "r²SCAN relaxation of the glass in our DFT code, 6 runs (106 atoms): 157 to 809 s each on 16 vCPUs (AMD EPYC, Intel Xeon).", "levels of the glass in our DFT code, once with HSE06 and twice with dielectric-dependent PBE0, 6 runs (106 atoms): 526 to 819 s each on 16 vCPUs (AMD EPYC, Intel Xeon).", "melt and quench of the insulator on the channel with PET-MAD, 10 runs (286 atoms): 603 to 2,320 s each on 16 vCPUs (AMD EPYC, Intel Xeon).", "r²SCAN relaxation of the stack in our DFT code, 10 runs (382 atoms): 383 to 850 s each on 16 vCPUs (AMD EPYC, Intel Xeon)."]}